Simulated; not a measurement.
{"formula": "EuBiW2O9", "space_group": "Pnma", "property": "the band gap in the modified Becke–Johnson potential, a semilocal stand-in for a hybrid", "method": {"name": "the mBJ potential, starting from the crystal as relaxed in r²SCAN", "program": "VASP 6.6.1", "run_in": "mBJ", "in_general": "Tran and Blaha's potential (2009) is made for gaps. It is self-consistent on the ground state's structure and magnetic order, without spin–orbit coupling. In our tests against measured gaps, it erred by 0.2 eV without bias for 29 common s–p semiconductors, where r²SCAN was 0.55 too low. mBJ averaged 0.7 too low for wide-gap insulators, 0.4 for empty d shells and 1.3 for copper(I). Open d shells can be far off. VASP gives the potential and its levels, and our own scripts find the band edges.", "caveats": ["In an insulator, potentials of this kind put the f levels of Eu too near the Fermi level. So a real gap that involves them usually comes out too small, and is often missing where the shell holds electrons. With a partly filled shell mBJ's gap can also depend on the program. In our four tests, VASP and an all-electron code differed by 0.2 eV with Gd, and by 0.6 to 1.2 with Eu or Np, in both directions.", "The authors of mBJ fitted its two parameters to the measured band gaps of 23 solids, and this crystal may have been among them."]}, "notes": ["In an insulator, potentials of this kind put the f levels of Eu too near the Fermi level. So a real gap that involves them usually comes out too small, and is often missing where the shell holds electrons. With a partly filled shell mBJ's gap can also depend on the program. In our four tests, VASP and an all-electron code differed by 0.2 eV with Gd, and by 0.6 to 1.2 with Eu or Np, in both directions."], "values": {"band_gap_in_mBJ_in_eV": 1.6, "excess_of_the_least_direct_gap_over_the_band_gap_in_mBJ_in_eV": 0.02}, "structure": {"cell": {"a": 32.385, "b": 5.664, "c": 3.994}, "sites": [["Eu", "4c", 0.1671, 0.25, 0.2326], ["Bi", "4c", 0.0274, 0.25, 0.8008], ["W", "4c", 0.2942, 0.25, 0.2965], ["W", "4c", 0.4217, 0.25, 0.7946], ["O", "4c", 0.2404, 0.25, 0.2243], ["O", "4c", 0.298, 0.25, 0.7424], ["O", "4c", 0.4275, 0.25, 0.2406], ["O", "8d", 0.0284, 0.5225, 0.234], ["O", "8d", 0.1117, 0.5036, 0.2334], ["O", "8d", 0.1784, 0.0243, 0.729]], "relaxed_in": "r²SCAN", "starting_structure": "a measured one from the Crystallography Open Database"}, "notes_on_the_results": {"notes": ["Band gap in mBJ, by VASP, on the structure and in the magnetic order that r²SCAN gave: 1.60 eV, indirect, from a point near k = (0, 0.29, 0.5) to Γ. Both edges belong to the majority spin. The least direct gap within one spin is 1.61 eV, at a point near k = (0, 0.3, 0). Here k is in the reciprocal axes of the conventional cell.", "The potential's strength c, which follows from the cell's mean of |∇ρ|/ρ, is 1.43. Becke and Johnson's own potential has c = 1.", "Band gap in r²SCAN itself, by our DFT code in the ground state: 0.35 eV, indirect, from a point near k = (0.17, 0.37, 0.5) to a point near k = (0, 0.28, 0.06).", "Moments within atomic spheres in mBJ: Eu 5.84 μB (r²SCAN has 5.93)."]}, "run_times": {"this_calculation": ["VASP, mBJ ground state and band-edge search, including its r²SCAN start, with its SCF unconverged (52 atoms, 36 k-points, spin-polarised): 71 min on 16 vCPUs (AMD EPYC).", "VASP, mBJ ground state and band-edge search, including its r²SCAN start (52 atoms, 36 k-points, spin-polarised): 7.8 h on 16 vCPUs (AMD EPYC).", "Together these used 144 vCPU-hours."]}}